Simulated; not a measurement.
{"formula": "AuF3", "space_group": "P6_122", "property": "relaxed structure and formation energy", "method": {"name": "r²SCAN+rVV10", "program": "our DFT code", "known_error": "On crystals of molecules or chains in our tests, it missed measured formation enthalpies by 0.07 eV per atom and volumes by 3% on average; but in 131 F-rich crystals, r²SCAN+rVV10, mostly without a U, made every volume smaller than the measured one, by 6% on average. Its competing phases and elements may have used any of our builds. Put on one zero, their energies agreed within 0.13 meV per atom in nine of ten, but about one magnetic run in fifty ended in another state."}, "notes": ["A learned potential took the relaxation's first steps, and DFT finished it. No distortion of lower symmetry was looked for, except any that an order of spins or orbitals brings, so the crystal may be unstable against one.", "The values with spin–orbit coupling rest on a further run, with no atom moved. All the others leave it out. In our tests on six compounds, our DFT code and VASP differed by 0.01 eV per atom on average in the coupling's effect on the formation energy.", "The hull is built from a list of measured and predicted phases of these elements, in the same method. Most of those were relaxed by a learned potential and then loosely by DFT, which in a few left the potential's cell as it was.", "In our tests the cohesive energies of 22 transition metals missed by 0.4 eV per atom on average, and a compound carries its elements' errors in proportion.", "A label such as F1 counts that element's sites, in the structure's order.", "The formation energy is relative to fcc Au and F₂ molecules.", "Our list of phases has no other structure of this formula, so none was compared.", "The relaxed crystal is itself among the listed phases, one from the Materials Project.", "In our tests on compounds of Rh, Ir, Pd, Pt or Au with oxygen or a halogen, the gap in r²SCAN+rVV10 was typically 30 to 50% narrower than HSE06's, which may itself be too wide.", "With spin–orbit coupling a gap in r²SCAN+rVV10 is usually too narrow, so it needn't be nearer the real one than the gap without."], "structure": {"cell": {"a": 4.981, "c": 16.574}, "sites": [["Au", "6b", 0.235, 0.47, 0.25], ["F", "6a", 0.1426, 0, 0], ["F", "12c", 0.2214, 0.5414, 0.6623]], "relaxed_in": "r²SCAN+rVV10", "before_relaxation": {"source": "a calculated one from the Materials Project", "space_group": "P6_122", "cell": {"a": 5.056, "c": 16.526}, "sites": [["Au", "6b", 0.2397, 0.4794, 0.25], ["F", "6a", 0.1549, 0, 0], ["F", "12c", 0.2154, 0.5346, 0.6627]]}}, "values": {"formation_energy_eV_per_atom": -1.153, "energy_above_hull_meV_per_atom": 0, "cohesive_energy_eV_per_atom": 2.77, "band_gap_eV": 2.05, "gap_is_direct": false, "least_direct_gap_eV": 2.1, "density_g_per_cm3": 7.11, "volume_Å3_per_atom": 14.84, "magnetic_order": "none", "formation_energy_with_spin_orbit_eV_per_atom": -1.179, "band_gap_with_spin_orbit_eV": 1.92, "least_direct_gap_with_spin_orbit_eV": 1.92, "dimensions_of_bonding": 1, "is_polar": false, "nearest_neighbours_Å": {"Au–F": 1.9}, "neighbours": {"Au": "6 F (2 at 1.90, 2 at 2.01 and 2 at 2.67 Å) [AuF₄ square; 2 more F at 3.10 Å]", "F1": "2 Au at 2.01 Å (117° apart)", "F2": "2 Au at 1.90 and 2.67 Å (145° apart)"}, "shortest_distances_of_other_pairs_Å": {"Au–Au": 3.43}, "lowest_mixture_of_other_formulas": [{"formula": "Au3F8", "space_group": "P2_1/c", "share_of_atoms": 0.786, "formation_energy_eV_per_atom": -1.137, "structure_is_from": "the Materials Project"}, {"formula": "AuF5", "space_group": "P2_1/c", "share_of_atoms": 0.214, "formation_energy_eV_per_atom": -0.967, "structure_is_by_analogy": true}], "energy_above_that_mixture_meV_per_atom": -52}, "measured": ["Measured: density 6.75 g/cm³ (hexagonal, 298 K).", "Measured: density 6.7 g/cm³ (293 K, pycnometry).", "Measured: formation enthalpy -87.3 kcal/mol, or -0.946 eV/atom (298 K).", "Measured: formation enthalpy -83.3 kcal/mol (298 K).", "Measured: formation enthalpy -363 kJ/mol."], "notes_on_the_results": {"notes": ["Through its 6 F, Au shares corners with 6 Au (Au–F–Au 117 to 145°).", "The strongest bonds, judged by their lengths, form chains, and the shortest contact between those is Au–F at 2.67 Å.", "The AuF₅ in the mixture lies 11 meV per atom below a measured form, which is in space group Pnma (COD 1510145).", "No moments survive from a start with parallel spins.", "The band gap is indirect, from Γ to M. The least direct gap lies at M."]}, "run_times": {"relaxation_and_ground_state": ["The learned potential PET-MAD, first guess at the structure, which DFT may not use (24 atoms): 17 s on 4 vCPUs (Intel Xeon).", "Our DFT code, r²SCAN+rVV10 single point, 2 runs (24 atoms): 14 s (32 k-points) and 33 s (50 k-points, spin-polarised) on 4 vCPUs (Intel Xeon).", "Our DFT code, r²SCAN+rVV10 relaxation (24 atoms, 50 k-points, 10 steps): 81 s on 4 vCPUs (Intel Xeon 6975P-C).", "Our DFT code, r²SCAN+rVV10 relaxation (24 atoms, 192 k-points, 2 steps): 3 s on one H100 GPU.", "Our DFT code, r²SCAN+rVV10 single point with band energies, 2 runs (24 atoms, 50 k-points): 18 s (bands at 19 k-points) and 56 s (bands at 45 k-points) on 4 vCPUs.", "Our DFT code, r²SCAN+rVV10 single point with band energies (24 atoms, 50 k-points, bands at 29 k-points): 29 s on 16 vCPUs (Intel Xeon).", "Our DFT code, r²SCAN+rVV10+SOC single point with band energies, 2 runs (24 atoms, 32 k-points): 21 s (with a search for the band edges over many further k-points) and 22 s (bands at 10 k-points) on 16 vCPUs (AMD EPYC).", "Together these used 34 vCPU-minutes and 3 s of an H100."]}}